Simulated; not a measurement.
{"series": "on hydroxylated α-Al₂O₃(0001), with 15.3 bridging OH per nm²: first a precursor of Si binds at O–H and loses Cl as HCl; and in this step H₂O replaces the grafted group's Cl with OH, releasing HCl", "what_changes": "the rest of the precursor", "about": "These values are gathered from the members' own records, and the series may have further members that aren't given here. A pair of members is compared in the methods that have both. The methods disagree on it if two put it in opposite orders, each by more than any stated margin, and it's otherwise too close to tell if one is within that margin. Signs are counted likewise. A percentage is null where the mean size is within the margin. Agreement between methods doesn't show that they're right.", "quantities": [{"quantity": "the barrier from the lowest earlier minimum on the surface to the saddle, in eV", "methods_and_checks": ["Plane-wave PAW DFT on slabs in VASP 6.6.1, with no zero-point terms. A learned potential proposed the structures, r²SCAN+rVV10 converged them, and any other method is a single point on those. This sort of step missed our check against measurements. Against 4 measured apparent activation energies, of silanes with silica's OH and of water with Al–CH₃, with zero-point terms added, r²SCAN+rVV10 was off by 0.27 eV on average (31% of their mean size), and too low in 2. On the same structures the error was 0.26 eV (30%) in HSE06-D3(BJ), 0.28 eV (33%) in rev-vdW-DF2, 0.48 eV (56%) in RPBE. Of 5 differences over 0.3 eV between those cases, r²SCAN+rVV10 had the right sign in 3, and was off by 0.45 eV (55%) on average. One reference was measured in supercritical CO₂, and one is our slope through two measured rates. No barrier of a metal precursor, or on a nitride, was checked. As a rough test of energies, one molecule's ligand exchanges in r²SCAN+rVV10 released this share of a whole cycle's measured heat, which includes the film's condensation: 72% for Al₂O₃. These checks, and any counts of repeated searches, are from calculations in our DFT code, another code. On our DFT code's structures for 81 cases, VASP's barriers and energies differed from that code's by a mean 0.016 eV in r²SCAN+rVV10 (1.4% of their mean size), by 0.009 eV or less in HSE06-D3(BJ) and RPBE (under 1%), and by 0.031 eV in rev-vdW-DF2 (3%). In the 38 quickest of 64 cases that were repeated whole, r²SCAN+rVV10's values differed by a median 0.013 eV (1%). But three of those searches ended with another path or site, and had values up to fourfold, or 1.5 eV, apart. RPBE has no dispersion term, so can put a state that dispersion binds, as it does a large adsorbed molecule, far too high. The methods' agreement is therefore also counted without it."], "members": [{"member": "SiCl₄", "note": "Its value was withheld."}, {"member": "SiHCl₃", "r²SCAN+rVV10": 0.54, "HSE06-D3(BJ)": 0.46, "rev-vdW-DF2": 0.51, "RPBE": 0.61}, {"member": "SiH₂Cl₂", "r²SCAN+rVV10": 0.6, "HSE06-D3(BJ)": 0.55, "rev-vdW-DF2": 0.53, "RPBE": 0.51}, {"member": "Si₂Cl₆", "note": "Its own record lists a doubt. Its saddle is very loose, or another motion's.", "r²SCAN+rVV10": 0.47, "HSE06-D3(BJ)": 0.51, "rev-vdW-DF2": 0.49, "RPBE": 0.38}], "agreement": {"margin": 0.03, "all methods but RPBE": {"on_each_member's_sign": {"agree": 3, "disagree": 0}, "on_each_pair's_order": {"agree": 1, "disagree": 1, "too_close_to_tell": 1}}, "all methods": {"on_each_member's_sign": {"agree": 3, "disagree": 0}, "on_each_pair's_order": {"agree": 1, "disagree": 2}}, "HSE06-D3(BJ) against r²SCAN+rVV10": {"on_each_member's_sign": {"agree": 3, "disagree": 0}, "on_each_pair's_order": {"agree": 2, "disagree": 1}, "mean_difference": -0.03, "mean_absolute_difference_as_percent_of_the_mean_size": 10.6, "mean_absolute_difference_in_changes_between_members_as_percent_of_their_mean_size": 92.3}, "rev-vdW-DF2 against r²SCAN+rVV10": {"on_each_member's_sign": {"agree": 3, "disagree": 0}, "on_each_pair's_order": {"agree": 1, "disagree": 0, "too_close_to_tell": 2}, "mean_difference": -0.0267, "mean_absolute_difference_as_percent_of_the_mean_size": 7.5, "mean_absolute_difference_in_changes_between_members_as_percent_of_their_mean_size": 69.2}, "RPBE against r²SCAN+rVV10": {"on_each_member's_sign": {"agree": 3, "disagree": 0}, "on_each_pair's_order": {"agree": 2, "disagree": 1}, "mean_difference": -0.0367, "mean_absolute_difference_as_percent_of_the_mean_size": 15.5, "mean_absolute_difference_in_changes_between_members_as_percent_of_their_mean_size": 123.1}}}, {"quantity": "the largest rise on the whole way from the reactants to the products, any desorption included, in eV", "methods_and_checks": ["Plane-wave PAW DFT on slabs in VASP 6.6.1, with no zero-point terms. A learned potential proposed the structures, r²SCAN+rVV10 converged them, and any other method is a single point on those. This sort of step missed our check against measurements. Against 4 measured apparent activation energies, of silanes with silica's OH and of water with Al–CH₃, with zero-point terms added, r²SCAN+rVV10 was off by 0.27 eV on average (31% of their mean size), and too low in 2. On the same structures the error was 0.26 eV (30%) in HSE06-D3(BJ), 0.28 eV (33%) in rev-vdW-DF2, 0.48 eV (56%) in RPBE. Of 5 differences over 0.3 eV between those cases, r²SCAN+rVV10 had the right sign in 3, and was off by 0.45 eV (55%) on average. One reference was measured in supercritical CO₂, and one is our slope through two measured rates. No barrier of a metal precursor, or on a nitride, was checked. As a rough test of energies, one molecule's ligand exchanges in r²SCAN+rVV10 released this share of a whole cycle's measured heat, which includes the film's condensation: 72% for Al₂O₃. These checks, and any counts of repeated searches, are from calculations in our DFT code, another code. On our DFT code's structures for 81 cases, VASP's barriers and energies differed from that code's by a mean 0.016 eV in r²SCAN+rVV10 (1.4% of their mean size), by 0.009 eV or less in HSE06-D3(BJ) and RPBE (under 1%), and by 0.031 eV in rev-vdW-DF2 (3%). In the 38 quickest of 64 cases that were repeated whole, r²SCAN+rVV10's values differed by a median 0.013 eV (1%). But three of those searches ended with another path or site, and had values up to fourfold, or 1.5 eV, apart. RPBE has no dispersion term, so can put a state that dispersion binds, as it does a large adsorbed molecule, far too high. The methods' agreement is therefore also counted without it."], "members": [{"member": "SiCl₄", "note": "Its value was withheld."}, {"member": "SiHCl₃", "r²SCAN+rVV10": 0.59, "HSE06-D3(BJ)": 0.68, "rev-vdW-DF2": 0.57, "RPBE": 0.61}, {"member": "SiH₂Cl₂", "r²SCAN+rVV10": 0.69, "HSE06-D3(BJ)": 0.72, "rev-vdW-DF2": 0.67, "RPBE": 0.51}, {"member": "Si₂Cl₆", "note": "Its own record lists a doubt.", "r²SCAN+rVV10": 0.79, "HSE06-D3(BJ)": 0.8, "rev-vdW-DF2": 0.72, "RPBE": 0.38}], "agreement": {"margin": 0.03, "all methods but RPBE": {"on_each_member's_sign": {"agree": 3, "disagree": 0}, "on_each_pair's_order": {"agree": 3, "disagree": 0}}, "all methods": {"on_each_member's_sign": {"agree": 3, "disagree": 0}, "on_each_pair's_order": {"agree": 0, "disagree": 3}}, "HSE06-D3(BJ) against r²SCAN+rVV10": {"on_each_member's_sign": {"agree": 3, "disagree": 0}, "on_each_pair's_order": {"agree": 3, "disagree": 0}, "mean_difference": 0.0433, "mean_absolute_difference_as_percent_of_the_mean_size": 6.3, "mean_absolute_difference_in_changes_between_members_as_percent_of_their_mean_size": 40.0}, "rev-vdW-DF2 against r²SCAN+rVV10": {"on_each_member's_sign": {"agree": 3, "disagree": 0}, "on_each_pair's_order": {"agree": 3, "disagree": 0}, "mean_difference": -0.0367, "mean_absolute_difference_as_percent_of_the_mean_size": 5.3, "mean_absolute_difference_in_changes_between_members_as_percent_of_their_mean_size": 25.0}, "RPBE against r²SCAN+rVV10": {"on_each_member's_sign": {"agree": 3, "disagree": 0}, "on_each_pair's_order": {"agree": 0, "disagree": 3}, "mean_difference": -0.19, "mean_absolute_difference_as_percent_of_the_mean_size": 29.5, "mean_absolute_difference_in_changes_between_members_as_percent_of_their_mean_size": 215.0}}}, {"quantity": "the saddle's energy from the gas, in eV", "methods_and_checks": ["Plane-wave PAW DFT on slabs in VASP 6.6.1, with no zero-point terms. A learned potential proposed the structures, r²SCAN+rVV10 converged them, and any other method is a single point on those. This sort of step missed our check against measurements. Against 4 measured apparent activation energies, of silanes with silica's OH and of water with Al–CH₃, with zero-point terms added, r²SCAN+rVV10 was off by 0.27 eV on average (31% of their mean size), and too low in 2. On the same structures the error was 0.26 eV (30%) in HSE06-D3(BJ), 0.28 eV (33%) in rev-vdW-DF2, 0.48 eV (56%) in RPBE. Of 5 differences over 0.3 eV between those cases, r²SCAN+rVV10 had the right sign in 3, and was off by 0.45 eV (55%) on average. One reference was measured in supercritical CO₂, and one is our slope through two measured rates. No barrier of a metal precursor, or on a nitride, was checked. As a rough test of energies, one molecule's ligand exchanges in r²SCAN+rVV10 released this share of a whole cycle's measured heat, which includes the film's condensation: 72% for Al₂O₃. These checks, and any counts of repeated searches, are from calculations in our DFT code, another code. On our DFT code's structures for 81 cases, VASP's barriers and energies differed from that code's by a mean 0.016 eV in r²SCAN+rVV10 (1.4% of their mean size), by 0.009 eV or less in HSE06-D3(BJ) and RPBE (under 1%), and by 0.031 eV in rev-vdW-DF2 (3%). In the 38 quickest of 64 cases that were repeated whole, r²SCAN+rVV10's values differed by a median 0.013 eV (1%). But three of those searches ended with another path or site, and had values up to fourfold, or 1.5 eV, apart. RPBE has no dispersion term, so can put a state that dispersion binds, as it does a large adsorbed molecule, far too high. The methods' agreement is therefore also counted without it."], "members": [{"member": "SiCl₄", "note": "Its value was withheld."}, {"member": "SiHCl₃", "r²SCAN+rVV10": -0.16, "HSE06-D3(BJ)": -0.19, "rev-vdW-DF2": -0.14, "RPBE": 0.38}, {"member": "SiH₂Cl₂", "r²SCAN+rVV10": -0.08, "HSE06-D3(BJ)": -0.09, "rev-vdW-DF2": -0.1, "RPBE": 0.38}, {"member": "Si₂Cl₆", "note": "Its own record lists a doubt. Its saddle is very loose, or another motion's.", "r²SCAN+rVV10": -0.32, "HSE06-D3(BJ)": -0.23, "rev-vdW-DF2": -0.25, "RPBE": -0.02}], "agreement": {"margin": 0.03, "all methods but RPBE": {"on_each_member's_sign": {"agree": 3, "disagree": 0}, "on_each_pair's_order": {"agree": 3, "disagree": 0}}, "all methods": {"on_each_member's_sign": {"agree": 0, "disagree": 2, "too_close_to_tell": 1}, "on_each_pair's_order": {"agree": 2, "disagree": 0, "too_close_to_tell": 1}}, "HSE06-D3(BJ) against r²SCAN+rVV10": {"on_each_member's_sign": {"agree": 3, "disagree": 0}, "on_each_pair's_order": {"agree": 3, "disagree": 0}, "mean_difference": 0.0167, "mean_absolute_difference_as_percent_of_the_mean_size": 23.2, "mean_absolute_difference_in_changes_between_members_as_percent_of_their_mean_size": 50.0}, "rev-vdW-DF2 against r²SCAN+rVV10": {"on_each_member's_sign": {"agree": 3, "disagree": 0}, "on_each_pair's_order": {"agree": 3, "disagree": 0}, "mean_difference": 0.0233, "mean_absolute_difference_as_percent_of_the_mean_size": 19.6, "mean_absolute_difference_in_changes_between_members_as_percent_of_their_mean_size": 37.5}, "RPBE against r²SCAN+rVV10": {"on_each_member's_sign": {"agree": 0, "disagree": 2, "too_close_to_tell": 1}, "on_each_pair's_order": {"agree": 2, "disagree": 0, "too_close_to_tell": 1}, "mean_difference": 0.433, "mean_absolute_difference_as_percent_of_the_mean_size": 232.1, "mean_absolute_difference_in_changes_between_members_as_percent_of_their_mean_size": 100.0}}}, {"quantity": "the adsorption energy, in eV", "methods_and_checks": ["Plane-wave PAW DFT on slabs in VASP 6.6.1, with no zero-point terms. A learned potential proposed the structures, r²SCAN+rVV10 converged them, and any other method is a single point on those. This sort of step missed our check against measurements. Against 4 measured apparent activation energies, of silanes with silica's OH and of water with Al–CH₃, with zero-point terms added, r²SCAN+rVV10 was off by 0.27 eV on average (31% of their mean size), and too low in 2. On the same structures the error was 0.26 eV (30%) in HSE06-D3(BJ), 0.28 eV (33%) in rev-vdW-DF2, 0.48 eV (56%) in RPBE. Of 5 differences over 0.3 eV between those cases, r²SCAN+rVV10 had the right sign in 3, and was off by 0.45 eV (55%) on average. One reference was measured in supercritical CO₂, and one is our slope through two measured rates. No barrier of a metal precursor, or on a nitride, was checked. As a rough test of energies, one molecule's ligand exchanges in r²SCAN+rVV10 released this share of a whole cycle's measured heat, which includes the film's condensation: 72% for Al₂O₃. These checks, and any counts of repeated searches, are from calculations in our DFT code, another code. On our DFT code's structures for 81 cases, VASP's barriers and energies differed from that code's by a mean 0.016 eV in r²SCAN+rVV10 (1.4% of their mean size), by 0.009 eV or less in HSE06-D3(BJ) and RPBE (under 1%), and by 0.031 eV in rev-vdW-DF2 (3%). In the 38 quickest of 64 cases that were repeated whole, r²SCAN+rVV10's values differed by a median 0.013 eV (1%). But three of those searches ended with another path or site, and had values up to fourfold, or 1.5 eV, apart. RPBE has no dispersion term, so can put a state that dispersion binds, as it does a large adsorbed molecule, far too high. The methods' agreement is therefore also counted without it."], "members": [{"member": "SiCl₄", "note": "Its own record lists a doubt.", "r²SCAN+rVV10": -0.73, "HSE06-D3(BJ)": -0.66, "rev-vdW-DF2": -0.67, "RPBE": -0.24}, {"member": "SiHCl₃", "r²SCAN+rVV10": -0.7, "HSE06-D3(BJ)": -0.65, "rev-vdW-DF2": -0.65, "RPBE": -0.24}, {"member": "SiH₂Cl₂", "r²SCAN+rVV10": -0.69, "HSE06-D3(BJ)": -0.63, "rev-vdW-DF2": -0.63, "RPBE": -0.13}, {"member": "Si₂Cl₆", "note": "Its own record lists a doubt.", "r²SCAN+rVV10": -0.79, "HSE06-D3(BJ)": -0.74, "rev-vdW-DF2": -0.74, "RPBE": -0.4}], "agreement": {"margin": 0.03, "all methods but RPBE": {"on_each_member's_sign": {"agree": 4, "disagree": 0}, "on_each_pair's_order": {"agree": 3, "disagree": 0, "too_close_to_tell": 3}}, "all methods": {"on_each_member's_sign": {"agree": 4, "disagree": 0}, "on_each_pair's_order": {"agree": 3, "disagree": 0, "too_close_to_tell": 3}}, "HSE06-D3(BJ) against r²SCAN+rVV10": {"on_each_member's_sign": {"agree": 4, "disagree": 0}, "on_each_pair's_order": {"agree": 3, "disagree": 0, "too_close_to_tell": 3}, "mean_difference": 0.0575, "mean_absolute_difference_as_percent_of_the_mean_size": 7.9, "mean_absolute_difference_in_changes_between_members_as_percent_of_their_mean_size": 21.2}, "rev-vdW-DF2 against r²SCAN+rVV10": {"on_each_member's_sign": {"agree": 4, "disagree": 0}, "on_each_pair's_order": {"agree": 4, "disagree": 0, "too_close_to_tell": 2}, "mean_difference": 0.055, "mean_absolute_difference_as_percent_of_the_mean_size": 7.6, "mean_absolute_difference_in_changes_between_members_as_percent_of_their_mean_size": 12.1}, "RPBE against r²SCAN+rVV10": {"on_each_member's_sign": {"agree": 4, "disagree": 0}, "on_each_pair's_order": {"agree": 4, "disagree": 0, "too_close_to_tell": 2}, "mean_difference": 0.475, "mean_absolute_difference_as_percent_of_the_mean_size": 65.3, "mean_absolute_difference_in_changes_between_members_as_percent_of_their_mean_size": 163.6}}}, {"quantity": "the reaction energy, in eV", "methods_and_checks": ["Plane-wave PAW DFT on slabs in VASP 6.6.1, with no zero-point terms. A learned potential proposed the structures, r²SCAN+rVV10 converged them, and any other method is a single point on those. This sort of step missed our check against measurements. Against 4 measured apparent activation energies, of silanes with silica's OH and of water with Al–CH₃, with zero-point terms added, r²SCAN+rVV10 was off by 0.27 eV on average (31% of their mean size), and too low in 2. On the same structures the error was 0.26 eV (30%) in HSE06-D3(BJ), 0.28 eV (33%) in rev-vdW-DF2, 0.48 eV (56%) in RPBE. Of 5 differences over 0.3 eV between those cases, r²SCAN+rVV10 had the right sign in 3, and was off by 0.45 eV (55%) on average. One reference was measured in supercritical CO₂, and one is our slope through two measured rates. No barrier of a metal precursor, or on a nitride, was checked. As a rough test of energies, one molecule's ligand exchanges in r²SCAN+rVV10 released this share of a whole cycle's measured heat, which includes the film's condensation: 72% for Al₂O₃. These checks, and any counts of repeated searches, are from calculations in our DFT code, another code. On our DFT code's structures for 81 cases, VASP's barriers and energies differed from that code's by a mean 0.016 eV in r²SCAN+rVV10 (1.4% of their mean size), by 0.009 eV or less in HSE06-D3(BJ) and RPBE (under 1%), and by 0.031 eV in rev-vdW-DF2 (3%). In the 38 quickest of 64 cases that were repeated whole, r²SCAN+rVV10's values differed by a median 0.013 eV (1%). But three of those searches ended with another path or site, and had values up to fourfold, or 1.5 eV, apart. RPBE has no dispersion term, so can put a state that dispersion binds, as it does a large adsorbed molecule, far too high. The methods' agreement is therefore also counted without it."], "members": [{"member": "SiCl₄", "note": "Its own record lists a doubt.", "r²SCAN+rVV10": -0.43, "HSE06-D3(BJ)": -0.33, "rev-vdW-DF2": -0.35, "RPBE": -0.22}, {"member": "SiHCl₃", "r²SCAN+rVV10": -0.3, "HSE06-D3(BJ)": -0.21, "rev-vdW-DF2": -0.25, "RPBE": -0.17}, {"member": "SiH₂Cl₂", "r²SCAN+rVV10": -0.16, "HSE06-D3(BJ)": -0.06, "rev-vdW-DF2": -0.12, "RPBE": -0.06}, {"member": "Si₂Cl₆", "note": "Its own record lists a doubt.", "r²SCAN+rVV10": -0.21, "HSE06-D3(BJ)": -0.08, "rev-vdW-DF2": -0.15, "RPBE": -0.26}], "agreement": {"margin": 0.03, "all methods but RPBE": {"on_each_member's_sign": {"agree": 4, "disagree": 0}, "on_each_pair's_order": {"agree": 5, "disagree": 0, "too_close_to_tell": 1}}, "all methods": {"on_each_member's_sign": {"agree": 4, "disagree": 0}, "on_each_pair's_order": {"agree": 3, "disagree": 2, "too_close_to_tell": 1}}, "HSE06-D3(BJ) against r²SCAN+rVV10": {"on_each_member's_sign": {"agree": 4, "disagree": 0}, "on_each_pair's_order": {"agree": 5, "disagree": 0, "too_close_to_tell": 1}, "mean_difference": 0.105, "mean_absolute_difference_as_percent_of_the_mean_size": 38.2, "mean_absolute_difference_in_changes_between_members_as_percent_of_their_mean_size": 13.3}, "rev-vdW-DF2 against r²SCAN+rVV10": {"on_each_member's_sign": {"agree": 4, "disagree": 0}, "on_each_pair's_order": {"agree": 5, "disagree": 0, "too_close_to_tell": 1}, "mean_difference": 0.0575, "mean_absolute_difference_as_percent_of_the_mean_size": 20.9, "mean_absolute_difference_in_changes_between_members_as_percent_of_their_mean_size": 14.4}, "RPBE against r²SCAN+rVV10": {"on_each_member's_sign": {"agree": 4, "disagree": 0}, "on_each_pair's_order": {"agree": 4, "disagree": 2}, "mean_difference": 0.0975, "mean_absolute_difference_as_percent_of_the_mean_size": 44.5, "mean_absolute_difference_in_changes_between_members_as_percent_of_their_mean_size": 90.0}}}]}